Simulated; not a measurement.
{"formula": "SrMg3", "space_group": "Fm-3m", "property": "Bader charges", "method": {"name": "r²SCAN, with Bader's analysis of the density", "program": "our DFT code", "known_error": "In our tests on over 100 crystals, our DFT code's and VASP's mean charges of an element differed by 0.01 e in the median, and by about 0.3 e at most, in perchlorates, where our DFT code's match a calculation with all the electrons."}, "notes": ["Sites are numbered by element in the order of the structure's list, and are given only where an element's atoms differ by 0.05 e or more.", "A Bader charge is not an oxidation state: in a salt it's usually smaller, and in an alloy it also counts how the atoms share the space.", "Our own script averages the atoms' charges, and gives any maximum of the density on a bond between two like atoms of a non-metal or metalloid to those atoms.", "Electrons between the atoms, as in an electride, count as an atom's unless the density has a maximum there."], "caution": "The crystal's structure or ground state is in some doubt; see the notes after the results.", "structure": {"cell": {"a": 7.682}, "sites": [["Sr", "4a", 0, 0, 0], ["Mg", "4b", 0.5, 0.5, 0.5], ["Mg", "8c", 0.25, 0.25, 0.25]], "relaxed_in": "r²SCAN", "starting_structure": "a calculated one from the Alexandria database"}, "values": {"mean_charges_e": {"Sr": 1.09, "Mg": -0.36}, "charges_of_unlike_sites_e": {"Mg1": 0.26, "Mg2": -0.67}, "mean_basin_volumes_Å3": {"Sr": 22.6, "Mg": 30.2}}, "ground_state": {"method": "r²SCAN", "program": "our DFT code", "energy_above_hull_meV_per_atom": 77, "magnetic_order": "none"}, "notes_on_the_results": {"notes": ["The remaining notes are on the crystal's structure and ground state.", "Another structure of this formula, one from Alexandria in space group R-3m, lies 65 meV per atom below the crystal."]}, "run_times": {"this_property": ["Our DFT code, r²SCAN single point with Bader charges (4 atoms, 12×12×12 k-mesh): 11 s on 4 vCPUs (Intel Xeon)."]}}